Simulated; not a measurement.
{"formula": "Tl3HoEr2Te6", "space_group": "C2/m", "property": "effective masses", "method": {"name": "r²SCAN+rVV10 without spin–orbit coupling or phonons, as the bare bands' conductivity masses, averaged over each edge's carriers at 300 K", "program": "Our DFT code and BoltzTraP2 26.3.1", "known_error": "We have no test with 4f electrons in the core, and in our tests against HSE06 with spin–orbit coupling, r²SCAN's mean masses were 8% off for the electrons of 12 semiconductors and 13% off for the holes of nine, which were mostly too light."}, "notes": ["A carrier's mass is the harmonic mean over directions.", "The distance to the next band is the least at one k-point, among the states within 0.1 eV of the edge.", "Spin–orbit coupling on its heavy atoms can change the masses markedly.", "Real 4f levels, which are left out, can lie within the gap, and then take the place of a band edge.", "Coordinates of k are in the reciprocal axes of the conventional cell.", "The remaining notes are on the crystal's structure and ground state.", "Ho and Er are calculated as trivalent, with their 4f electrons held in the core, so those moments and levels are left out. Their PAW files are pslibrary's, regenerated with an added f projector that was set by agreement with VASP.", "Without spin–orbit coupling, a narrow gap in r²SCAN+rVV10 of a compound of Sb, Te, Hg or Tl can be too wide as well as too narrow.", "With spin–orbit coupling a gap in r²SCAN+rVV10 is usually too narrow, so it needn't be nearer the real one than the gap without.", "The ground state's values with spin–orbit coupling are our DFT code's without it, plus the changes that VASP finds in r²SCAN, since our DFT code can't add it with our PAW files that hold 4f electrons in the core."], "caution": "The crystal's structure or ground state is in some doubt; see the notes after the results.", "structure": {"cell": {"a": 7.576, "b": 13.123, "c": 8.477, "beta": 107.33}, "sites": [["Tl", "2a", 0, 0, 0], ["Tl", "4g", 0, 0.3337, 0], ["Ho", "2d", 0, 0.5, 0.5], ["Er", "4h", 0, 0.1667, 0.5], ["Te", "4i", 0.2367, 0, 0.7132], ["Te", "8j", 0.2383, 0.3328, 0.7135]], "relaxed_in": "r²SCAN+rVV10", "starting_structure": "a calculated one from the Alexandria database"}, "values": {"electron_mass_mₑ": 0.54, "electron_masses_by_direction_mₑ": {"along a": 0.37, "along b": 0.38, "normal to the ab plane": 3.8}, "electron_density_of_states_mass_mₑ": 2.9, "effective_density_of_conduction_states_at_300_K_per_cm3": 1.2e+20, "conduction_bottom_at": "near k = (0.54, 0.37, −0.38)", "distance_to_the_next_conduction_band_eV": 0.08, "hole_mass_mₑ": 0.22, "hole_masses_by_direction_mₑ": {"normal to the ab plane": 0.15, "along a": 0.28, "along b": 0.28}, "hole_density_of_states_mass_mₑ": 0.22, "effective_density_of_valence_states_at_300_K_per_cm3": 2.6e+18, "valence_top_at": "zone-boundary point k = (0, 0, 0.5)", "distance_to_the_next_valence_band_eV": 0.91}, "ground_state": {"method": "r²SCAN+rVV10", "program": "our DFT code", "energy_above_hull_meV_per_atom": 0, "magnetic_order_without_4f_moments": "none"}, "notes_on_the_results": {"notes": ["The conduction band comes within 0.02 eV of its bottom at a point near k = (0.08, 1, −0.15) too.", "The remaining notes are on the crystal's structure and ground state.", "The ground state's band edges weren't searched for again with spin–orbit coupling, so its gap with that may be too wide."]}, "run_times": {"this_property": ["Our DFT code, r²SCAN+rVV10 single point with band energies, 6 runs (12 atoms, 63 k-points): from 23 s (bands at 52 k-points) to 90 s (bands at 320 k-points) on 16 vCPUs (Intel Xeon), summing to 4.9 min.", "Our DFT code, r²SCAN+rVV10 single point with band energies (12 atoms, 63 k-points, bands at 1 k-point): 28 s on 4 vCPUs (Intel Xeon).", "BoltzTraP2, band interpolation and Boltzmann transport (12 atoms, 4 bands, 694 irreducible k-points): 24 s on 4 vCPUs (AMD EPYC).", "Together these used 82 vCPU-minutes."]}}